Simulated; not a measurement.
{"formula": "BaLa2O4", "space_group": "Pnma", "property": "point defect", "of": {"defect": "interstitial O"}, "method": {"name": "HSE06 supercell at one k-point, with the atoms held where r²SCAN left them after a search in PBEsol, and corrected for its size", "program": "VASP 6.6.1, with our DFT code for the band gap and the permittivities, and pydefect 0.10.1 for the correction", "known_error": "This sort of defect wasn't checked systematically, but donors' levels deeper than 0.1 eV were 0.3 eV from measured ones on average, and anion vacancies' 0.5 eV."}, "notes": ["Charges from 0 to −2 were calculated, in a supercell of 84 atoms whose images lie 10.7 Å apart. There, at one mean-value k-point, away from Γ, VASP relaxed nine defect structures with PBEsol, and then, with r²SCAN, the best at each charge that the defect held. A relaxation stops, often at its first step in the second functional, once it is predicted to gain under 4 meV more in the first or 8 meV in the second, and that gain is counted. One that runs out of steps may have up to 50 meV left. The size correction (after Kumagai and Oba) uses a static permittivity of 24 to 32 by axis.", "Only its likeliest places were calculated, so a lower one may have been missed. Only the nearest neighbours are listed, so longer bonds may be left out.", "The remaining notes are on the crystal's structure and ground state.", "The gap in r²SCAN is typically 20 to 30% too narrow, by our tests."], "caution": "Some of these results are doubtful; see the notes after them.", "structure": {"cell": {"a": 10.715, "b": 3.703, "c": 12.652}, "sites": [["Ba", "4c", 0.2508, 0.25, 0.1456], ["La", "4c", 0.0733, 0.25, 0.8851], ["La", "4c", 0.0844, 0.25, 0.3886], ["O", "4c", 0.0684, 0.25, 0.5778], ["O", "4c", 0.2852, 0.25, 0.8219], ["O", "4c", 0.3726, 0.25, 0.5164], ["O", "4c", 0.4915, 0.25, 0.2837]], "relaxed_in": "r²SCAN", "starting_structure": "a calculated one from the Materials Project"}, "values": {"host_band_gap_eV": 4.55, "stable_charges": [0, -2], "further_charges_may_be_stable": true, "transition_levels": [{"charges": "0/-2", "above_valence_band_eV": 2.15, "below_conduction_band_eV": 2.39}]}, "ground_state": {"method": "r²SCAN", "program": "our DFT code", "energy_above_hull_meV_per_atom": 0, "magnetic_order": "none"}, "notes_on_the_results": {"notes": ["VASP then ran HSE06 on three of the defect's structures and on the perfect cell, with the atoms held. Those are the states that were stable in r²SCAN or might become so, and the hybrid hasn't tested any other charge. The valence-band top is the perfect cell's highest level, moved by r²SCAN's step from its k-point to the true top, and the gap of 4.5 eV is HSE06's by our DFT code.", "As the Fermi level rises through the gap, the defect's charge goes from 0 to −2. (0/−2) lies 2.15 eV above the valence-band top and 2.39 eV below the conduction-band bottom. It takes more than one electron at once (negative U), and there the charge −1 lies 0.14 eV higher. No positive state was found to be stable in the gap.", "Counting from the valence-band top, the study from r²SCAN's energies, in the same gap, has (0/−2) at 2.06 eV.", "At a charge of −2, it has 3 La at 2.31 to 2.44 Å, 1 Ba at 2.42 Å and 1 O at 2.51 Å. At a charge of 0, it has 1 O at 1.51 Å.", "At a charge of 0, HSE06 leaves a force of 1.2 eV/Å, net of any in the perfect cell, on an atom, so that state might gain up to some tenths of an eV by relaxing.", "Much of the conduction-band bottom lies on La, whose 4f levels r²SCAN misplaces, so the defect's levels are less sure than usual. No run was made at a positive charge, since the search stops where PBEsol shows no level of the defect's own for more holes, so such a state isn't ruled out.", "HSE06 often makes so wide a gap too narrow, by a few tenths of an eV or, in the widest, by over 2 eV, so levels may lie further from one edge or both than is given, and one just inside the true gap may be missed.", "The remaining notes are on the crystal's structure and ground state.", "Learned potentials relaxed some other structures of this formula and put them higher, and DFT didn't calculate them, so one may still be lower."]}, "run_times": {"this_property": ["Our DFT code, r²SCAN single point (28 atoms, 20 k-points): 31 s on 4 vCPUs (AMD EPYC).", "Our DFT code, HSE06 single point with band energies (28 atoms, 12 k-points, bands at 2 k-points): 4.3 min on 16 vCPUs (AMD EPYC).", "Our DFT code, r²SCAN single point with band energies (28 atoms, 48 k-points, bands at 4 k-points): 13 s on 16 vCPUs (AMD EPYC).", "Our DFT code, r²SCAN DFPT Γ-point phonons, permittivity and Born charges with their ground state (28 atoms, 20 k-points, further k-points of its own for the field's response): 88 s on 16 vCPUs (AMD EPYC).", "pydefect, finite-size charge corrections, 8 runs: 2 to 3 s each on 4 vCPUs, summing to 18 s.", "Its runs, timed or not, include those on the perfect crystal, and the semilocal search for the defect's structures."]}}